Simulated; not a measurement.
{"formula": "HfZrO4", "space_group": "P-1", "property": "a dopant's or impurity's charge states, levels and formation energy", "of": {"defect": "Li on Hf's site"}, "series": ["Guests on Hf's site in HfZrO4 (P-1)", "Li on Hf's site in different crystals"], "results": {"r²SCAN": {"method": {"name": "r²SCAN supercell at one k-point, searched from several starting structures in PBEsol, corrected for its size, and set against HSE06's band edges, with the energies of the states that are stable or nearly so from a larger supercell of 144 atoms", "program": "VASP 6.6.1 for the supercells and the alignment of the band edges, and our DFT code for the host's permittivities, gap in HSE06 and competing phases, with our own scripts for the search, the relaxations and the size correction", "known_error": "As it's run here, against 16 measured levels of s and p elements on a site (12 in Si or Ge), this method was 0.09 eV off on average, or 7% of the gap (34% at worst), where guessing mid-gap is 31% off. That passed our mark. It gave no value for 2 more. The tests of the method as it's run here weren't blind: the calculation, and our rules for which values count, were refined after results on those cases had been seen, though nothing was fitted to them. Formation energies were checked only for 8 interstitial 3d metals in Si, and were 0.43 eV (16%) from measured ones on average, and mostly too low.", "formation_energies": "They are VASP's, all lowered by 0.16 eV, which is our DFT code's difference from it on single points at a charge of −3, each with its own elements. That is because VASP's PAW files here are lighter."}, "values": {"host_band_gap_in_HSE06_eV": 5.38, "stable_charges": null, "transition_levels": [{"charges": "0/-1", "above_valence_band_eV": null, "below_conduction_band_eV": null}, {"charges": "-1/-3", "above_valence_band_eV": 1.51, "below_conduction_band_eV": 3.87}], "formation_energy_with_fermi_level_at_valence_band_top_eV": {"0": null, "-1": 6.03, "-3": 9.05}, "formation_energy_with_fermi_level_in_mid_gap_eV": 0.98, "growth_for_these_energies": {"favours_the_defect": "most", "chemical_potentials_from_elements_at_0_K_eV": {"Li": -2.77, "Hf": -9.21}, "in_equilibrium_with": ["O₂ gas at 1000 K and 1 bar", "solid Li₂HfO₃ from the Materials Project", "solid HfO₂ from the Materials Project"]}}, "bader_charges": {"method": "Bader's partition of r²SCAN's density in our DFT code, on VASP's structures and spins, in units of e. They are usually much smaller than formal charges.", "by_the_cell's_charge": {"+1": {"guest": 0.9, "atom_that_it_replaces": 2.73, "nearest_neighbours": [{"element": "O", "count": 5, "mean_charge": -1.12, "in_the_perfect_crystal": -1.37}]}, "−1": {"guest": 0.91, "atom_that_it_replaces": 2.73, "nearest_neighbours": [{"element": "O", "count": 5, "mean_charge": -1.11, "in_the_perfect_crystal": -1.35}]}, "−3": {"guest": 0.92, "atom_that_it_replaces": 2.73, "nearest_neighbours": [{"element": "O", "count": 4, "mean_charge": -1.32, "in_the_perfect_crystal": -1.34}]}}}, "second_code": {"method": "Our DFT code repeated the stable states in r²SCAN as single points on VASP's structures and spins, with its own PAW files and its own energies of the elements. It then searched each for a lower electronic state, with the spin free and the atoms held. The structures, the band edges, any change in a larger supercell and any hydrogen-like estimate are taken from the first calculation, so those aren't checked.", "levels_above_valence_band": {"(−1/−3)": {"VASP_eV": 1.51, "dft_eV": 1.53, "difference_as_percent_of_the_gap": 0.4}}, "formation_energy_from_the_elements_in_mid_gap": {"VASP_eV": 7.59, "dft_eV": 7.42, "difference_as_percent": -2.1}, "search_by_charge": {"+1": "It found no state more than 0.05 eV lower.", "−1": "It found no state more than 0.05 eV lower.", "−3": "It found no state more than 0.05 eV lower."}}}, "HSE06": {"method": {"name": "HSE06 supercell at one k-point, with the atoms relaxed from where r²SCAN left them after a search in PBEsol, and corrected for its size, with r²SCAN's changes of energy in a larger supercell of 144 atoms", "program": "Our DFT code, after the semilocal runs in VASP 6.6.1, with our own scripts for the search, the relaxations and the size correction", "known_error": "As it's run here, against 18 measured levels of s and p elements on a site (13 in Si or Ge), this method was 0.08 eV off on average, or 9% of the gap (36% at worst), and mostly too high, where guessing mid-gap is 32% off. That passed our mark. The tests of the method as it's run here weren't blind: the calculation, and our rules for which values count, were refined after results on those cases had been seen, though nothing was fitted to them."}, "values": {"host_band_gap_eV": 5.45, "stable_charges": [1, 0, -1, -3], "transition_levels": [{"charges": "+1/0", "above_valence_band_eV": 1.55, "below_conduction_band_eV": 3.9}, {"charges": "0/-1", "above_valence_band_eV": 1.6, "below_conduction_band_eV": 3.85}, {"charges": "-1/-3", "above_valence_band_eV": 1.71, "below_conduction_band_eV": 3.74}], "further_charges_may_be_stable": true}}, "DD-RSH-CAM": {"method": {"name": "DD-RSH-CAM supercell at one k-point, with the atoms relaxed from where r²SCAN left them after a search in PBEsol, and corrected for its size, with r²SCAN's changes of energy in a larger supercell of 144 atoms", "program": "Our DFT code, after the semilocal runs in VASP 6.6.1, with our own scripts for the search, the relaxations and the size correction", "known_error": "As it's run here, against 16 measured levels of s and p elements on a site (13 in Si or Ge), this method was 0.10 eV off on average, or 10% of the gap (42% at worst), and mostly too high, where guessing mid-gap is 31% off. That passed our mark. It gave no value for 2 more. The tests of the method as it's run here weren't blind: the calculation, and our rules for which values count, were refined after results on those cases had been seen, though nothing was fitted to them."}, "values": {"host_band_gap_eV": 6.53, "stable_charges": [1, 0, -3], "further_charges_may_be_stable": true, "transition_levels": [{"charges": "+1/0", "above_valence_band_eV": 2.22, "below_conduction_band_eV": 4.31}, {"charges": "0/-3", "above_valence_band_eV": 2.41, "below_conduction_band_eV": 4.12}]}}}, "agreement": "The functionals HSE06 and DD-RSH-CAM agree that this defect can turn positive (a donor level) or negative (an acceptor level), but not on its charges: in HSE06 it is stable at a charge of +1, 0, −1 and −3; in DD-RSH-CAM at +1, 0 and −3. A level counts here however deep it is, and needn't dope the crystal. Further charges may be stable in each. The defect has no settled list of charges in r²SCAN. Of the levels that can be compared, (+1/0) differs most: HSE06 and DD-RSH-CAM put it 28% and 34% of the way up their gaps, and differ by 6% of the gap. Levels that aren't settled in r²SCAN are left out of this comparison, and may differ more. These results aren't independent: the hybrids start from r²SCAN's structures and spins, or from each other's, and try no other charge, and r²SCAN takes HSE06's band edges.", "formation_energy_from_the_elements_in_mid_gap": {"about": "The guest comes from its element at 0 K, and any atom that it replaces returns to its own, so no compound limits their chemical potentials. The Fermi level is in the middle of HSE06's gap, and each method has its own lowest charge there. The elements have r²SCAN's structures and magnetic orders in each method, but for weak moments and moves worth under 0.05 eV, and any change that r²SCAN found in a larger supercell is added in each. Unless it's noted otherwise, the r²SCAN and rev-vdW-DF2 values are VASP's, shifted by our DFT code's difference from it on single points in r²SCAN. The HSE06 value comes from the same code and supercells as its levels, with no dispersion forces. The rev-vdW-DF2 value comes from single points in VASP on r²SCAN's structures and spins, at each charge within 0.5 eV of the lowest in r²SCAN. HSE06's and rev-vdW-DF2's formation energies haven't been checked against measurements. HSE06's value rests on elemental Hf, and a hybrid is poorly suited to a metal with partly filled d bands.", "r²SCAN": {"program": "VASP, shifted towards our DFT code", "charge": -3, "energy_eV": 7.42}, "HSE06": {"program": "our DFT code", "charge": -3, "energy_eV": 7.53, "by_charge_with_fermi_level_at_valence_band_top_eV": {"+1": 9.14, "0": 10.69, "−1": 12.28, "−3": 15.71}}, "rev-vdW-DF2": {"program": "VASP, shifted towards our DFT code", "charge": -3, "energy_eV": 6.77}, "agreement": {"on_the_sign": "they agree", "spread_eV": 0.76, "spread_as_percent_of_the_mean_size": 10}}, "explaining_quantities": {"about": "These are for the first supercell, and the charges that came out stable, except those whose energy is only an estimate. Each functional relaxes from the last one's structure, and stops once it's predicted to gain under 8 meV more (16 in r²SCAN, after its first step), so distances may be a few hundredths of an Å off its own minimum, or still the last one's. One k-point can split bonds that should be equal, by as much as 6% for a soft centre in a narrow gap, and so a splitting of that size doesn't show a real distortion. A guest's move off its site may be false too. Orbitals are Kohn–Sham ones at the supercell's one k-point, which misses the band edges, and count from that functional's own valence-band top with no correction for the cell's charge, so they aren't transition levels. The nearest atoms needn't all be bonded.", "host_band_edges_on_r²SCAN's_structure_with_the_mean_potentials_aligned": {"r²SCAN": {"valence_band_top_eV": 0.0, "conduction_band_bottom_eV": 4.29}, "HSE06": {"valence_band_top_eV": -0.7, "conduction_band_bottom_eV": 4.68}}, "host_static_permittivity_in_r²SCAN_principal_values": [15.5, 19.6, 21.4], "r²SCAN": {"moments_and_shares": "within VASP's atomic spheres", "nearest_atoms_of_the_replaced_atom_Å": {"O": [2.04, 2.05, 2.13, 2.14, 2.15, 2.23, 2.25]}, "by_charge": {"+1": {"is_settled": false, "nearest_atoms_Å": {"O": [1.92, 1.95, 2.02, 2.03, 2.09, 2.58, 2.67]}, "guest_off_its_site_Å": 0.79, "largest_move_of_a_host_atom_Å": 1.52, "the_cell's_moment_μB": 0, "highest_filled_orbital": {"eV": -0.07, "percent_on_the_guest": 0}, "lowest_empty_orbital": {"eV": 3.29, "percent_on_the_guest": 0}}, "-1": {"is_settled": false, "no_atom_moved_in_this_functional": true, "nearest_atoms_Å": {"O": [1.98, 2.05, 2.08, 2.23, 2.27, 2.52, 2.52]}, "guest_off_its_site_Å": 0.28, "largest_move_of_a_host_atom_Å": 0.82, "the_cell's_moment_μB": 0, "highest_filled_orbital": {"eV": 0.29, "percent_on_the_guest": 0}, "lowest_empty_orbital": {"eV": 3.7, "percent_on_the_guest": 0}}, "-3": {"is_settled": false, "nearest_atoms_Å": {"O": [1.94, 2.05, 2.21, 2.3, 2.4, 2.51, 2.64]}, "guest_off_its_site_Å": 0.23, "largest_move_of_a_host_atom_Å": 0.22, "the_cell's_moment_μB": 0, "highest_filled_orbital": {"eV": 0.04, "percent_on_the_guest": 0}, "lowest_empty_orbital": {"eV": 4.54, "percent_on_the_guest": 0}}}}, "HSE06": {"moments_and_shares": "Hirshfeld's and Voronoi's, in our DFT code", "nearest_atoms_of_the_replaced_atom_Å": {"O": [2.05, 2.06, 2.14, 2.14, 2.16, 2.24, 2.25]}, "by_charge": {"+1": {"nearest_atoms_Å": {"O": [1.9, 1.95, 2.01, 2.03, 2.09, 2.58, 2.63]}, "guest_off_its_site_Å": 0.79, "largest_move_of_a_host_atom_Å": 1.59, "the_cell's_moment_μB": 0, "highest_filled_orbital": {"eV": -0.05, "percent_on_the_guest": 0}, "lowest_empty_orbital": {"eV": 5.35, "percent_on_the_guest": 0}}, "0": {"nearest_atoms_Å": {"O": [1.91, 1.93, 2.07, 2.37, 2.47, 2.57, 2.69]}, "guest_off_its_site_Å": 0.54, "largest_move_of_a_host_atom_Å": 1.04, "the_cell's_moment_μB": 1, "moment_on_the_guest_μB": 0.01, "highest_filled_orbital": {"eV": -0.03, "percent_on_the_guest": 0}, "lowest_empty_orbital": {"eV": 2.67, "percent_on_the_guest": 1}}, "-1": {"nearest_atoms_Å": {"O": [1.96, 2.05, 2.05, 2.23, 2.26, 2.55, 2.59]}, "guest_off_its_site_Å": 0.33, "largest_move_of_a_host_atom_Å": 0.84, "the_cell's_moment_μB": 0, "highest_filled_orbital": {"eV": 0.38, "percent_on_the_guest": 1}, "lowest_empty_orbital": {"eV": 5.35, "percent_on_the_guest": 0}}, "-3": {"nearest_atoms_Å": {"O": [1.94, 2.06, 2.2, 2.31, 2.42, 2.51, 2.64]}, "guest_off_its_site_Å": 0.23, "largest_move_of_a_host_atom_Å": 0.21, "the_cell's_moment_μB": 0, "highest_filled_orbital": {"eV": 0.08, "percent_on_the_guest": 0}, "lowest_empty_orbital": {"eV": 5.72, "percent_on_the_guest": 0}}}}, "DD-RSH-CAM": {"moments_and_shares": "Hirshfeld's and Voronoi's, in our DFT code", "nearest_atoms_of_the_replaced_atom_Å": {"O": [2.05, 2.06, 2.13, 2.14, 2.15, 2.26, 2.26]}, "by_charge": {"+1": {"nearest_atoms_Å": {"O": [1.9, 1.95, 2.02, 2.03, 2.12, 2.58, 2.65]}, "guest_off_its_site_Å": 0.77, "largest_move_of_a_host_atom_Å": 1.64, "the_cell's_moment_μB": 0, "highest_filled_orbital": {"eV": -0.05, "percent_on_the_guest": 0}, "lowest_empty_orbital": {"eV": 6.57, "percent_on_the_guest": 0}}, "0": {"nearest_atoms_Å": {"O": [1.91, 1.93, 2.08, 2.38, 2.5, 2.62, 2.72]}, "guest_off_its_site_Å": 0.58, "largest_move_of_a_host_atom_Å": 1.09, "the_cell's_moment_μB": 1, "moment_on_the_guest_μB": 0.01, "highest_filled_orbital": {"eV": -0.04, "percent_on_the_guest": 0}, "lowest_empty_orbital": {"eV": 4.24, "percent_on_the_guest": 2}}, "-3": {"nearest_atoms_Å": {"O": [1.94, 2.06, 2.19, 2.34, 2.46, 2.52, 2.65]}, "guest_off_its_site_Å": 0.24, "largest_move_of_a_host_atom_Å": 0.22, "the_cell's_moment_μB": 0, "highest_filled_orbital": {"eV": 0.06, "percent_on_the_guest": 0}, "lowest_empty_orbital": {"eV": 6.8, "percent_on_the_guest": 0}}}}}, "structure": {"host": {"relaxed_in": "r²SCAN", "relaxed_by": "our DFT code", "cell": {"a": 5.133, "b": 5.204, "c": 5.312, "alpha": 89.89, "beta": 80.57, "gamma": 89.85}, "sites": [["Hf", "2i", 0.2229, 0.4587, 0.2084], ["Zr", "2i", 0.2246, 0.0427, 0.7095], ["O", "2i", 0.0505, 0.7554, 0.9784], ["O", "2i", 0.052, 0.7403, 0.4782], ["O", "2i", 0.4289, 0.167, 0.3435], ["O", "2i", 0.4318, 0.3345, 0.8447]], "starting_structure": "an ordered model of a disordered alloy, made by putting other elements into a structure from the Materials Project or the Crystallography Open Database and relaxing it with the learned potential PET-OMat"}, "defect_in_r²SCAN": {"supercell_vectors_Å": [[-6.006, 5.199, -5.218], [-6.042, -5.209, -5.214], [-3.35, 0.023, 10.493]], "the_16_nearest_atoms_from_the_guest_by_charge_Å": {"+1, not settled": [["O", 1.81, -0.41, -0.47], ["O", 0.03, 1.41, 1.34], ["O", -0.93, -1.28, -1.25], ["O", -0.43, -1.22, 1.56], ["O", -0.45, 1.49, -1.39], ["O", 2.02, -1.56, 0.35], ["O", 1.67, -0.84, -1.9], ["Zr", -1.44, 2.47, 0.27], ["O", -2.72, 0.99, -0.48], ["Hf", -1.95, 0.34, -2.32], ["Zr", -1.46, -2.68, 0.26], ["Hf", -0.98, 0.32, 2.89], ["Zr", 1.13, -2.27, 2.48], ["O", -2.27, 1.74, 2.16], ["Zr", 0.24, -2.33, -2.72], ["O", -3.2, -1.57, 0.6]], "-1, not settled": [["O", 1.73, 0.87, -0.38], ["O", 1.03, -1.76, -0.15], ["O", -0.74, 1.27, 1.48], ["O", -1.25, 1.32, -1.3], ["O", 0.98, -1.3, -1.58], ["O", -1.16, -1.4, 1.74], ["O", -1.75, -1.42, -1.13], ["Zr", -2.23, 2.26, 0.4], ["Hf", 2.47, 0.18, -2.13], ["Hf", -1.78, 0.16, 3.02], ["Hf", -2.73, 0.17, -2.22], ["O", 1.18, 1.51, -2.97], ["O", 2.15, 1.68, 2.32], ["Zr", -2.2, -2.81, 0.39], ["Zr", -0.58, -2.46, -2.58], ["O", 1.13, 3.42, 0.7]], "-3, not settled": [["O", 1.62, 1.02, -0.28], ["O", 0.95, -1.65, 0.76], ["O", 0.57, -0.75, -2.0], ["O", -0.89, 1.44, 1.56], ["O", -1.38, 1.55, -1.21], ["O", -1.91, -1.25, -1.03], ["O", -1.47, -1.21, 1.83], ["Hf", 2.21, 0.34, -2.1], ["Zr", 0.26, -2.18, 2.61], ["Zr", -0.65, -2.19, -2.54], ["Zr", -2.37, 2.46, 0.49], ["Hf", -2.83, 0.34, -2.1], ["Zr", -2.37, -2.59, 0.47], ["O", 1.09, 1.88, -2.86], ["O", 2.01, 1.89, 2.4], ["Hf", -1.95, 0.35, 3.09]]}}}, "notes": {"on all the methods": ["Charges from +1 to −3 were calculated, in a supercell of 72 atoms whose images lie 9.5 Å apart. There, at one mean-value k-point, away from Γ, VASP relaxed 103 defect structures with PBEsol, and then, with r²SCAN, the best at each charge that the defect held. A relaxation stops, often at its first step in the second functional, once it is predicted to gain under 4 meV more in the first or 8 meV in the second (16 after its first step), and that gain is counted. One that runs out of steps may have up to 50 meV left. The size correction (after Kumagai and Oba) uses a static permittivity of 16 to 21 by axis. Of the structures in PBEsol, 40 began from random distortions, at charges of +1, 0, −1 and −3, and 28 of these came to no usable end. Where PBEsol left other forms near the best there, the lowest few were relaxed in r²SCAN too. Last, five in PBEsol began from the best structure of a nearby charge. That stage found no clearly lower state that is counted.", "Only the nearest neighbours are listed, so longer bonds may be left out.", "Every value leaves out spin–orbit coupling, which in r²SCAN hardly changes the host's gap.", "The host was relaxed with its symmetry kept. On a coarser k-mesh that both codes took, VASP's gap with the supercell's PAW files differs from our DFT code's in HSE06 by −0.027 eV (−0.5%), and in DD-RSH-CAM by −0.047 eV (−0.7%). The conduction-band bottom is set by our DFT code's gap, so depths below it from VASP's cells would change by as much against VASP's own.", "DD-RSH-CAM's share of exact exchange comes from the electronic permittivity in r²SCAN, and wasn't made self-consistent. Fitted to the screening in the random-phase approximation on r²SCAN's bands, its inverse range is 1.49 Å⁻¹.", "The search can still miss a lower structure. In 91 settled defects of a random sample, twelve further random starting structures at each charge that they held lowered the least energy at some Fermi level by over 0.1 eV in 11, in r²SCAN's first supercell. The median of those falls was 0.4 eV (17% of the gap), and the largest 1.9 eV. Counting unstable charges too, 27 of 424 states fell by over 0.1 eV. This record's values include no such further random structures.", "To scale any error here, 0.1 eV is 1.9% of this crystal's gap in HSE06. The tests and other runs of ours that the methods' notes cite mostly used earlier builds of the programs."], "on r²SCAN": ["Aligned by the mean electrostatic potential, HSE06's valence-band top lies 0.70 eV below r²SCAN's, and its conduction-band bottom 0.39 eV above r²SCAN's, whose gap is 4.29 eV with the supercell's settings. Unless it is said below, a deep level stays put while those edges move, so its depth changes by that edge's shift.", "With r²SCAN, VASP also relaxed the states that are stable or nearly so in a larger supercell, of 144 atoms whose images lie 12.4 Å apart, and corrected them likewise. That changed their energies by +0.03 eV at +1, +0.09 eV at −1, +0.01 eV at −2, +0.03 eV at −2 with the hole trapped and +0.11 eV at −3. The results include those changes, while the structures and the relaxation that follows a capture are the first cell's. Any other charge takes the change of the nearest one that was repeated without a trapped carrier. Counting from the valence-band top, the first cell alone gave (+1/−1) unsettled at 1.37 eV; (−1/−3) at 1.50 eV. A still larger cell might move the formation energy by up to as much again, either way.", "The level (0/−1) isn't settled: at a charge of 0, its hole might trap itself in so polar a crystal, and no distortion that would trap it was calculated. Whatever that state's energy, the charges +1 and −1 cross 1.40 eV above the valence-band top and 3.98 eV below the conduction-band bottom, so the acceptor level is at least that deep. The level (−1/−3) takes more than one electron at once, but there the charge −2 lies 0.01 eV higher with its hole self-trapped (and its self-interaction taken out), so near that a negative U isn't shown.", "At a charge of −3, it has 5 O at 1.94 to 2.40 Å, where Hf had 7 O at 2.04 to 2.25 Å (of which 2 O are now 2.51 to 2.64 Å away). At a charge of −1, it has 5 O at 1.98 to 2.27 Å, where Hf had 7 O at 2.04 to 2.25 Å (of which 2 O are now 2.52 Å away), and lies 0.3 Å off the site, and one O atom has moved 0.8 Å off its site, and two O have formed a bond of 1.51 Å. At a charge of +1, it has 5 O at 1.92 to 2.09 Å, where Hf had 7 O at 2.04 to 2.25 Å (of which 2 O are now 2.58 to 2.67 Å away), and lies 0.8 Å off the site, and one O atom has moved 1.5 Å towards the defect's site, and two O have formed a bond of 1.43 Å.", "The following capture's numbers are only for information, and aren't settled, since one of its two states is never stable. At a charge of −2 the defect can capture an electron from the conduction-band bottom, which frees 3.88 eV. The atoms then move, by 2.8 amu^½ Å in mass-weighted distance, and give 1.29 eV to phonons, so the emission peaks at 2.59 eV. Of that relaxation, 0.36 eV is the correction for the cell's size, mostly for the ions' polarisation beyond it. The motion and its forces are only those within the cell. By the forces that set off that motion, the phonons' mean energy is 50 meV, and so the Huang–Rhys factor is 26. That makes the band 0.60 eV wide at half its height in the cold, and 0.69 eV at 300 K. The two states' parabolas cross 1.3 eV up, which is the classical barrier to capture without light. Any error in HSE06's gap passes into these energies. This capture is at the level (−2/−3), 1.50 eV above the valence-band top and 3.88 eV below the conduction-band bottom. That isn't among the levels above, since the state at a charge of −2 misses being stable by 0.01 eV where it comes nearest. In that state the hole traps itself. 70% of its orbital is on one O, with 9% on another O nearby. The first O's bond to Hf, of 1.97 Å, lengthens by 0.12 Å, its bond to Zr, of 1.97 Å, lengthens by 0.13 Å, and its bond to Li, of 2.21 Å, lengthens by 0.37 Å.", "These further numbers aren't settled. A state at a charge of 0 isn't counted, since this method can't put a further, loosely held hole on the same footing as the trapped first one. If it is counted, then by r²SCAN's own states, at +1, 0, −1, −2 and −3, without the trapped one, (+1/0) lies 1.33 eV above the valence-band top, and (0/−1) lies 1.47 eV above the valence-band top.", "Whether a charge more positive than 0 is stable isn't known, since that turns on an energy that this method can't give.", "These numbers aren't settled, and are only for information. The charges that came out stable are +1, −1 and −3. With the Fermi level at the valence-band top, the formation energy came out at 3.23 eV at a charge of +1 and 5.93 eV or less at 0. A bound isn't a run's energy, but that of the next charge with a weakly bound carrier added. Counted from the valence-band top, the runs put the level (+1/−1) at 1.40 eV.", "With the Fermi level at the valence-band top, the formation energy is 7.55 eV at a charge of −2. By these runs that charge is never stable.", "O₂ is taken as no richer than at 1000 K and 1 bar, and all else is at 0 K. With the Fermi level less than 2.36 eV below the conduction-band bottom its energy is below zero, so it would form until it had pushed the Fermi level back.", "HSE06 often makes so wide a gap too narrow, by a few tenths of an eV or, in the widest, by over 2 eV, so levels may lie further from one edge or both than is given, and one just inside the true gap may be missed. The edges' error also passes into the formation energies of charged states, and of those with a shallow or localised carrier.", "The chemical potentials rest on energies at 0 K in r²SCAN, by our DFT code, of the elements, the host and any competing phases, each relaxed within its symmetry and searched for lower magnetic states in small cells. Those phases were picked from lists of known and predicted crystals by earlier calculations and learned potentials' estimates, so one may have been missed. Unmeasured cells that seem to be only the host with a little of the guest weren't counted.", "The potentials depend on a compound of which our lists have no measured structure. If it isn't really so stable, the defect would usually cost less.", "Between the charges +1 and −1 this Li's Bader charge changes by only 0.01 e, so the carriers that make that difference probably lie mostly on the host's atoms.", "Between the charges −1 and −3 this Li's Bader charge changes by only 0.01 e, so the carriers that make that difference probably lie mostly on the host's atoms.", "This Li has no valence electron left to give once the defect's charge is −3, so at −1 and +1 the further holes are on the host's atoms."], "on HSE06": ["Our DFT code then relaxed the perfect cell and six of the defect's structures in HSE06, on the same lattice. The perfect cell's atoms moved by up to 0.02 Å, which gained 0.10 eV, and the defect's structures were given the same moves beforehand. The valence-band top and the gap of 5.45 eV are HSE06's by our DFT code for the crystal's own cell, whose atoms were relaxed likewise, but on a k-mesh and with its symmetry kept. That widened the gap by 0.07 eV.", "At each structure's end our DFT code searched for a lower electronic state, with the net spin free. The atoms were held in that search, so it can miss a state that is lower only once they have moved. For the states that count it found none more than 0.03 eV lower.", "With r²SCAN, VASP also relaxed the states that are stable or nearly so in a larger supercell, of 144 atoms whose images lie 12.4 Å apart, and corrected them likewise. That changed their energies by +0.03 eV at +1, +0.09 eV at −1, +0.03 eV at −2 and +0.11 eV at −3. HSE06 wasn't run in that cell, and its energies at those charges are given the same changes. Any other charge takes the change of the nearest one that was repeated without a trapped carrier. Where its own hole is spread and not trapped, that state takes the change of the one without it.", "As the Fermi level rises through the gap, the defect's charge goes from +1 to 0, then −1, then −3. (+1/0) lies 1.55 eV above the valence-band top and 3.90 eV below the conduction-band bottom. (0/−1) lies 1.60 eV above the valence-band top and 3.85 eV below the conduction-band bottom. (−1/−3) lies 1.71 eV above the valence-band top and 3.74 eV below the conduction-band bottom. It takes more than one electron at once (negative U), and there the charge −2 lies 0.33 eV higher.", "Counting from the valence-band top, the study from r²SCAN's energies, in HSE06's gap of 5.38 eV on r²SCAN's structure, has (+1/−1) unsettled at 1.40 eV; (−1/−3) at 1.51 eV. Not all of that study's levels are settled.", "At a charge of −3, it has 5 O at 1.94 to 2.42 Å, where Hf had 7 O at 2.05 to 2.25 Å (of which 2 O are now 2.51 to 2.64 Å away). At a charge of −1, it has 5 O at 1.96 to 2.26 Å, where Hf had 7 O at 2.05 to 2.25 Å (of which 2 O are now 2.55 to 2.59 Å away), and lies 0.3 Å off the site, and one O atom has moved 0.8 Å off its site, and two O have formed a bond of 1.45 Å. At a charge of 0, with one unpaired electron and 89% of the atoms' spin on two O, it has 3 O at 1.91 to 2.07 Å, where Hf had 7 O at 2.05 to 2.25 Å (of which 4 O are now 2.37 to 2.69 Å away), and lies 0.5 Å off the site, and one O atom has moved 1.0 Å off its site, and two O have formed a bond of 1.30 Å. At a charge of +1, it has 5 O at 1.90 to 2.09 Å, where Hf had 7 O at 2.05 to 2.25 Å (of which 2 O are now 2.58 to 2.63 Å away), and lies 0.8 Å off the site, and one O atom has moved 1.6 Å off its site, and two O have formed a bond of 1.39 Å.", "The defect's own relaxation in HSE06 gained 0.14 eV at +1, 0.11 eV at 0, 0.06 eV at −1, 0.55 eV at −2 and 0.01 eV at −3.", "The following capture's numbers are only for information, and aren't settled, since one of its two states isn't counted as stable. At a charge of −1 the defect can capture an electron from the conduction-band bottom, which frees 3.41 eV. The atoms then move, by 5.7 amu^½ Å in mass-weighted distance, and give 3.64 eV to phonons, which is more than that, so it gives off no light. Of that relaxation, 0.28 eV is the correction for the cell's size, mostly for the ions' polarisation beyond it. The motion and its forces are only those within the cell. By the forces that set off that motion, the phonons' mean energy is 36 meV, and so the Huang–Rhys factor is 102. The two states' parabolas cross 0.00 eV up, which is the classical barrier to capture without light. Any error in HSE06's gap passes into these energies. This capture is at the level (−1/−2), 2.04 eV above the valence-band top and 3.41 eV below the conduction-band bottom. That isn't among the levels above, since the state at a charge of −2 misses being stable by 0.33 eV where it comes nearest. In that state, with one unpaired electron and 82% of the atoms' spin on one O, it has 5 O at 1.91 to 2.31 Å, where Hf had 7 O at 2.05 to 2.25 Å (of which 2 O are now 2.56 to 2.66 Å away), and lies 0.3 Å off the site.", "The charge 0 is stable by only 0.03 eV, which is within this method's error, so it may not be stable at all. HSE06 often makes so wide a gap too narrow, by a few tenths of an eV or, in the widest, by over 2 eV, so levels may lie further from one edge or both than is given, and one just inside the true gap may be missed.", "The search didn't go past a charge of +1, at which two O are bonded to each other. Such a state can often take a further hole, so a higher charge may be stable.", "The search can miss holes that are trapped on separate anions, and the hybrid was given a further start for them only where its notes say so, on one choice of atoms. So a state with several holes may lie lower than any here, by some tenths of an eV or more, which would move or add levels on the valence band's side.", "This Li has no valence electron left to give once the defect's charge is −3, so at −1 and +1 the further holes are on the host's atoms."], "on DD-RSH-CAM": ["Our DFT code then relaxed the perfect cell and six of the defect's structures in DD-RSH-CAM, on the same lattice. The perfect cell's atoms moved by up to 0.06 Å, which gained 0.20 eV, and the defect's structures were given the same moves beforehand. The valence-band top and the gap of 6.53 eV are DD-RSH-CAM's by our DFT code for the crystal's own cell, whose atoms were relaxed likewise, but on a k-mesh and with its symmetry kept. That widened the gap by 0.14 eV. DD-RSH-CAM's share of exact exchange falls from 100% at short range to 21% at long range, which is the inverse of the crystal's electronic permittivity, and is half way between at 0.3 Å. Where a band edge is made of d levels whose shell isn't full, DD-RSH-CAM's gap can be far too wide: by 1 to 3 eV in the monoxides from MnO to NiO (Liu et al., 2020, J. Phys.: Condens. Matter 32, 015502). In our tests it is 0.7 eV too wide in TiO₂, whose shell is empty, and in LiCoO₂, whose cobalt has no moment, it is 6.5 eV where HSE06 gives 4.2.", "At each structure's end our DFT code searched for a lower electronic state, with the net spin free. The atoms were held in that search, so it can miss a state that is lower only once they have moved. For the states that count it found none more than 0.03 eV lower.", "With r²SCAN, VASP also relaxed the states that are stable or nearly so in a larger supercell, of 144 atoms whose images lie 12.4 Å apart, and corrected them likewise. That changed their energies by +0.03 eV at +1, +0.09 eV at −1, +0.03 eV at −2 and +0.11 eV at −3. DD-RSH-CAM wasn't run in that cell, and its energies at those charges are given the same changes. Any other charge takes the change of the nearest one that was repeated without a trapped carrier. Where its own hole is spread and not trapped, that state takes the change of the one without it.", "As the Fermi level rises through the gap, the defect's charge goes from +1 to 0, then −3. (+1/0) lies 2.22 eV above the valence-band top and 4.31 eV below the conduction-band bottom. (0/−3) lies 2.41 eV above the valence-band top and 4.12 eV below the conduction-band bottom. It takes more than one electron at once (negative U), and there the charge −1 lies 0.00 eV higher and −2 lies 0.13 eV higher.", "Counting from the valence-band top, the study from r²SCAN's energies, in HSE06's gap of 5.4 eV, has (+1/−1) unsettled at 1.40 eV; (−1/−3) at 1.51 eV. That puts (−1/−3) 3.87 eV below HSE06's conduction-band bottom. Not all of that study's levels are settled.", "At a charge of −3, it has 4 O at 1.94 to 2.34 Å, where Hf had 7 O at 2.05 to 2.26 Å (of which 3 O are now 2.46 to 2.65 Å away). At a charge of 0, with one unpaired electron and 92% of the atoms' spin on two O, it has 3 O at 1.91 to 2.08 Å, where Hf had 7 O at 2.05 to 2.26 Å (of which 4 O are now 2.38 to 2.72 Å away), and lies 0.6 Å off the site, and one O atom has moved 1.1 Å off its site, and two O have formed a bond of 1.28 Å. At a charge of +1, it has 5 O at 1.90 to 2.12 Å, where Hf had 7 O at 2.05 to 2.26 Å (of which 2 O are now 2.58 to 2.65 Å away), and lies 0.8 Å off the site, and one O atom has moved 1.6 Å off its site, and two O have formed a bond of 1.38 Å.", "The defect's own relaxation in DD-RSH-CAM gained 0.28 eV at +1, 0.19 eV at 0, 0.09 eV at −1, 0.89 eV at −2 and 0.02 eV at −3.", "The following capture's numbers are only for information, and aren't settled, since one of its two states isn't counted as stable. At a charge of 0 the defect can capture an electron from the conduction-band bottom, which frees 4.12 eV. The atoms then move, by 3.1 amu^½ Å in mass-weighted distance, and give 1.73 eV to phonons, so the emission peaks at 2.39 eV. Of that relaxation, 0.35 eV is the correction for the cell's size, mostly for the ions' polarisation beyond it. The motion and its forces are only those within the cell. By the forces that set off that motion, the phonons' mean energy is 103 meV, and so the Huang–Rhys factor is 17. That makes the band 0.99 eV wide at half its height in the cold, and 1.01 eV at 300 K. The two states' parabolas cross 0.83 eV up, which is the classical barrier to capture without light. Any error in DD-RSH-CAM's gap passes into these energies. This capture is at the level (0/−1), 2.41 eV above the valence-band top and 4.12 eV below the conduction-band bottom. That isn't among the levels above, since the state at a charge of −1 misses being stable by 0.00 eV where it comes nearest. In that state, it has 5 O at 1.96 to 2.28 Å, where Hf had 7 O at 2.05 to 2.26 Å (of which 2 O are now 2.59 Å away), and lies 0.3 Å off the site, and one O atom has moved 0.9 Å off its site, and two O have formed a bond of 1.44 Å.", "The search can miss holes that are trapped on separate anions, and the hybrid was given a further start for them only where its notes say so, on one choice of atoms. So a state with several holes may lie lower than any here, by some tenths of an eV or more, which would move or add levels on the valence band's side.", "This Li has no valence electron left to give once the defect's charge is −3, so at +1 the further holes are on the host's atoms."]}, "run_times": ["HSE06 single point, with a search for lower states, in our DFT code, 2 runs (72 atoms): 932 to 1,659 s each on 8 vCPUs (Intel Xeon).", "HSE06 relaxation, with a search for lower states, in our DFT code, 7 runs (72 atoms): 493 to 3,348 s each on 8 vCPUs (AMD EPYC, Intel Xeon).", "HSE06 band edges of the host in our DFT code (12 atoms): 26 s on 16 vCPUs (AMD EPYC).", "HSE06 relaxation of the host's own cell in our DFT code (12 atoms): 180 s on 8 vCPUs (Intel Xeon).", "HSE06 band edges of the host in our DFT code (12 atoms): 40 s on 8 vCPUs (AMD EPYC).", "DD-RSH-CAM single point, with a search for lower states, in our DFT code, 2 runs (72 atoms): 606 to 788 s each on 8 vCPUs (AMD EPYC, Intel Xeon).", "DD-RSH-CAM relaxation, with a search for lower states, in our DFT code, 7 runs (72 atoms): 1,338 to 7,836 s each on 8 vCPUs (AMD EPYC, Intel Xeon).", "DD-RSH-CAM band edges of the host in our DFT code (12 atoms): 32 s on 16 vCPUs (AMD EPYC).", "DD-RSH-CAM relaxation of the host's own cell in our DFT code (12 atoms): 278 s on 8 vCPUs (Intel Xeon).", "DD-RSH-CAM band edges of the host in our DFT code (12 atoms): 132 s on 8 vCPUs (AMD EPYC).", "HSE06 single point of a reference in our DFT code, 2 runs (1 to 2 atoms): 10 to 61 s each on 8 vCPUs (AMD EPYC).", "r²SCAN single point, with a search for lower states, in our DFT code, 4 runs (72 atoms): 46 to 141 s each on 8 vCPUs (AMD EPYC, Intel Xeon).", "r²SCAN single point of a reference in our DFT code, 2 runs (1 to 2 atoms): 3 to 7 s each on 8 vCPUs (AMD EPYC)."]}